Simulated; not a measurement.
{"material": "amorphous SiO₂/largely crystalline HfO₂ with an oxide layer of 50% Dy and 50% Ra", "family": "dipole layers between amorphous silica and largely crystalline hafnia", "design": {"dopant": "Dy", "codopant": "Ra", "share": 50}, "added_cations_1e14_per_cm2": {"Dy": 3.63, "Ra": 3.63}, "method": "Learned potentials made this structure. NEP89 quenched the two films, and PET-MAD relaxed them, and then, with every mass set to 25 u, melted the middle of the stack at 5000 K, held it at 3200 K for 4.5 ps, cooled it to 1400 K in 9 ps and then to 100 K, and relaxed it. r²SCAN in our DFT code at 500 eV (PAW, Γ point, dipole correction) then relaxed it for up to 12 steps, towards 0.12 eV/Å. Atoms tagged 0 stayed where the potentials put them, and those tagged 2 moved as one body. The undoped stacks' and crystalline oxides' values were calculated beforehand in our DFT code, with the same PAW files. A threshold shift is the vacuum step of a blank, which is the same stack with a layer of HfO₂, less this stack's. The learned potential is poor for open 4f shells, so it melted Y in place of Dy, and only the DFT relaxation tells the two apart. There Dy is trivalent, with its 4f electrons held in the core, so their levels are left out of the gap.", "check_against_measurements": "This method missed its check: for six elements, differences between mean shifts were 0.32 V off, where 0.25 was allowed and predicting no change gives 0.44. That supports a large change's direction, and not its size. The other quantities are unchecked. Measured with Dy alone, in other stacks: about −0.25 V from a 1 nm cap, of which an unknown share reached the interface (Van Elshocht et al., Journal of Vacuum Science and Technology B 27, 209, 2009). No measured shift was compared for Ra.", "limits": "There is no silicon channel, gate metal or fixed charge, and the layer was put at the interface by hand. The potentials have no explicit long-range electrostatics. PET-MAD's energies favour large dipoles more than r²SCAN's do, so it probably exaggerates differences between layers. The slab's free faces can set its gap. The melt's height is fixed by an assumed volume for each oxide, which the added thickness mostly repeats.", "note": "This is one small glass. Its step scatters from glass to glass by 0.6 to 1.2 V, depending on the layer, so only the mean of many is a prediction. A state's shares are as our DFT code divides it among the atoms, and another division would give other shares.", "caution": "Some of these results are doubtful; see the notes after them.", "zero_of_the_shifts": "The blank only adds HfO₂ to HfO₂, which should shift nothing, yet its vacuum step lies 0.26 ± 0.05 V from that of the stack with no layer, for an unknown cause. So the zero of these shifts is unsure by about that much, and those from the blank were mostly more negative than the measured ones.", "threshold_shift_of_all_cells_V": {"mean": -0.805, "standard_error": 0.084, "cells": 126, "mean_from_the_stack_with_no_layer": -0.534}, "r2SCAN": {"vacuum_step_hafnia_less_silica_eV": -3.631, "slab_gap_eV": 2.545, "highest_filled_state_shares": {"O": 0.95, "Si": 0.03, "Hf": 0.0, "Ra": 0.0, "Dy": 0.01}, "lowest_empty_state_shares": {"O": 0.39, "Si": 0.0, "Hf": 0.61, "Ra": 0.0, "Dy": 0.0}, "threshold_shift_V": 1.708, "largest_force_left_eV_per_angstrom": 0.097, "dopants": {"Dy": {"effective_coordination_number": 4.57, "oxygen_bond_angstrom": 2.214, "share_of_its_oxygens_on_Si": 0.82, "share_of_its_oxygens_on_Hf": 0.24}, "Ra": {"effective_coordination_number": 6.5, "oxygen_bond_angstrom": 2.909, "share_of_its_oxygens_on_Si": 0.58, "share_of_its_oxygens_on_Hf": 0.42}}, "Si_O_Si_bridges": 39, "oxygens_on_one_Si": 18, "O_O_bonds": 0}, "structure_from_the_learned_potentials": {"cell_angstrom": [10.5, 10.5, 30.0], "elements": "O O O O O Si O Si O O O O Si O Si O Si O Si O O O O Si O Si Si Si O Si O O O Si O Si Si O Si Si O O Si O O Si O Si O O O O O O O Si Si O O O O Si O O O O O O Si O O Si O O O O Hf O Hf Hf Hf Hf O O O O O O O Hf O O O O O O Hf O Hf Hf O O O O O O Hf O O O O Hf O Hf O O O Hf O Hf O O O O Hf O O O O O Hf Hf Hf O O Hf Hf O O Hf O Hf Hf Hf O Ra O Dy Dy O Ra O O Dy O Ra O Dy O Ra O O", "tags": "111010001010100110011111111010010001111111010010001100111010000001000010112111222221212221211121221211112122112121212222221122122212111112112112111111111111111111", "positions_angstrom": [[4.867, 1.307, 10.796], [2.489, 7.823, 10.174], [10.279, 5.41, 12.949], [7.817, 4.798, 8.208], [1.62, 7.277, 12.468], [1.522, 1.25, 6.457], [5.402, 3.393, 7.951], [4.64, 0.647, 6.588], [3.799, 2.301, 12.82], [2.52, 8.545, 5.637], [3.947, 4.328, 10.033], [1.077, 5.396, 6.938], [4.692, 0.11, 9.637], [9.558, 6.74, 8.169], [8.636, 4.002, 7.052], [9.631, 0.835, 9.499], [3.73, 9.712, 13.79], [3.071, 0.876, 6.343], [10.462, 2.067, 8.81], [7.398, 6.724, 9.696], [3.958, 8.379, 14.716], [8.046, 1.533, 11.321], [5.717, 3.006, 20.638], [0.273, 5.088, 17.076], [3.118, 0.312, 14.83], [2.923, 7.936, 11.735], [8.922, 5.479, 12.038], [1.106, 8.886, 6.354], [1.158, 2.602, 13.233], [4.436, 5.568, 5.956], [0.708, 10.421, 5.894], [0.621, 2.871, 10.045], [4.964, 9.688, 5.955], [10.241, 6.297, 6.75], [1.336, 2.779, 5.852], [9.186, 0.388, 10.993], [7.85, 2.528, 12.531], [7.838, 6.572, 12.473], [5.05, 1.37, 12.407], [10.414, 1.641, 13.484], [7.991, 4.095, 12.248], [9.426, 5.345, 10.482], [2.011, 4.146, 6.484], [2.861, 9.443, 12.448], [1.316, 8.785, 7.981], [4.153, 4.334, 8.436], [0.152, 3.708, 16.162], [5.995, 3.208, 6.427], [0.04, 7.7, 5.972], [4.352, 5.691, 7.577], [4.413, 7.367, 11.957], [10.281, 0.59, 12.265], [7.597, 3.036, 6.321], [9.241, 5.176, 6.082], [3.094, 10.22, 9.54], [0.229, 2.074, 16.432], [1.329, 5.886, 13.241], [9.753, 3.099, 7.793], [1.584, 6.228, 14.811], [5.626, 4.54, 5.562], [3.855, 8.33, 7.876], [4.02, 8.399, 6.246], [4.667, 7.1, 5.51], [5.421, 1.825, 5.823], [1.115, 1.322, 8.002], [5.607, 9.427, 10.085], [2.792, 3.655, 7.837], [5.012, 0.698, 8.173], [2.661, 8.774, 8.898], [3.067, 4.83, 5.442], [6.312, 2.267, 13.018], [8.626, 5.834, 9.138], [9.491, 1.618, 17.303], [7.486, 2.677, 18.906], [2.217, 1.938, 24.557], [0.67, 2.352, 19.574], [3.971, 9.464, 20.506], [7.579, 7.916, 18.661], [7.466, 8.336, 24.13], [2.215, 5.749, 23.034], [0.466, 8.337, 24.132], [0.467, 3.085, 24.132], [7.467, 6.862, 22.742], [9.25, 0.13, 20.845], [0.466, 9.587, 22.547], [10.321, 4.759, 18.655], [0.467, 1.614, 22.742], [5.717, 7.191, 24.556], [0.467, 4.337, 22.549], [5.924, 6.612, 18.821], [9.214, 9.63, 24.503], [3.046, 7.896, 17.514], [7.404, 0.179, 18.956], [4.091, 5.604, 18.942], [9.215, 1.938, 24.556], [9.707, 6.29, 16.876], [3.967, 8.335, 24.133], [7.465, 1.613, 22.742], [5.694, 1.548, 19.168], [5.716, 5.749, 23.034], [3.569, 2.631, 19.404], [1.753, 1.794, 16.971], [7.471, 5.31, 18.775], [0.479, 7.56, 18.917], [2.216, 7.189, 24.558], [9.187, 8.144, 20.552], [5.715, 0.5, 23.031], [9.216, 7.189, 24.557], [5.522, 8.24, 20.041], [2.229, 0.233, 20.855], [3.964, 4.335, 22.551], [0.48, 9.158, 20.398], [7.466, 9.586, 22.546], [2.346, 6.737, 18.912], [3.964, 9.585, 22.549], [5.798, 5.525, 20.854], [2.214, 9.63, 24.506], [2.215, 0.5, 23.032], [0.466, 6.864, 22.743], [9.216, 0.501, 23.031], [5.716, 1.94, 24.557], [5.715, 4.381, 24.508], [5.689, 0.19, 20.902], [9.094, 2.907, 20.797], [7.466, 3.085, 24.132], [3.966, 1.613, 22.743], [1.838, 5.479, 17.31], [3.966, 6.862, 22.746], [7.464, 4.336, 22.549], [2.213, 4.38, 24.509], [7.442, 4.085, 20.446], [9.216, 5.75, 23.033], [7.461, 9.268, 20.358], [9.206, 5.492, 20.828], [4.228, 4.217, 15.289], [2.191, 1.203, 18.937], [4.086, 4.261, 20.455], [9.216, 4.379, 24.505], [2.125, 5.14, 20.69], [9.138, 1.467, 19.296], [5.716, 9.631, 24.505], [0.271, 4.065, 20.5], [9.15, 6.656, 19.002], [3.966, 3.085, 24.133], [5.577, 6.673, 16.906], [5.442, 9.585, 16.597], [0.583, 10.312, 18.784], [2.855, 2.584, 14.759], [6.947, 8.163, 11.099], [3.989, 0.058, 18.803], [1.022, 8.869, 15.954], [2.429, 4.821, 12.688], [8.634, 9.43, 11.1], [3.595, 6.248, 15.841], [0.218, 1.144, 15.053], [5.264, 5.066, 12.118], [2.416, 8.137, 20.452], [2.274, 3.194, 11.236], [8.903, 2.256, 13.743], [6.805, 3.688, 16.229], [5.528, 1.725, 17.228], [5.14, 10.436, 13.218]]}, "structure_after_r2SCAN": {"cell_angstrom": [10.5, 10.5, 30.0], "elements": "O O O O O Si O Si O O O O Si O Si O Si O Si O O O O Si O Si Si Si O Si O O O Si O Si Si O Si Si O O Si O O Si O Si O O O O O O O Si Si O O O O Si O O O O O O Si O O Si O O O O Hf O Hf Hf Hf Hf O O O O O O O Hf O O O O O O Hf O Hf Hf O O O O O O Hf O O O O Hf O Hf O O O Hf O Hf O O O O Hf O O O O O Hf Hf Hf O O Hf Hf O O Hf O Hf Hf Hf O Ra O Dy Dy O Ra O O Dy O Ra O Dy O Ra O O", "tags": "111010001010100110011111111010010001111111010010001100111010000001000010112111222221212221211121221211112122112121212222221122122212111112112112111111111111111111", "positions_angstrom": [[4.902, 1.267, 10.766], [2.496, 7.788, 10.149], [10.256, 5.387, 12.925], [7.817, 4.798, 8.208], [1.641, 7.252, 12.473], [1.522, 1.25, 6.457], [5.402, 3.393, 7.951], [4.64, 0.647, 6.588], [3.846, 2.259, 12.777], [2.52, 8.545, 5.637], [3.944, 4.294, 10.027], [1.077, 5.396, 6.938], [4.672, 0.083, 9.61], [9.558, 6.74, 8.169], [8.636, 4.002, 7.052], [9.6, 0.786, 9.37], [3.738, 9.672, 13.71], [3.071, 0.876, 6.343], [10.462, 2.067, 8.81], [7.391, 6.688, 9.727], [3.912, 8.314, 14.615], [8.049, 1.58, 11.152], [5.659, 2.702, 20.341], [0.261, 4.838, 16.804], [3.084, 0.254, 14.718], [2.942, 7.897, 11.699], [8.908, 5.484, 12.01], [1.106, 8.886, 6.354], [1.193, 2.472, 13.128], [4.436, 5.568, 5.956], [0.708, 10.421, 5.894], [0.566, 2.833, 10.084], [4.964, 9.688, 5.955], [10.241, 6.297, 6.75], [1.336, 2.779, 5.852], [9.117, 0.353, 10.84], [7.879, 2.521, 12.402], [7.868, 6.593, 12.499], [5.089, 1.326, 12.367], [10.425, 1.529, 13.297], [7.966, 4.102, 12.19], [9.442, 5.358, 10.471], [2.011, 4.146, 6.484], [2.87, 9.42, 12.368], [1.316, 8.785, 7.981], [4.153, 4.334, 8.436], [0.15, 3.479, 15.866], [5.995, 3.208, 6.427], [0.04, 7.7, 5.972], [4.352, 5.691, 7.577], [4.423, 7.332, 11.949], [10.257, 0.511, 12.07], [7.597, 3.036, 6.321], [9.241, 5.176, 6.082], [3.064, 10.23, 9.537], [0.172, 1.849, 16.176], [1.323, 5.801, 13.135], [9.753, 3.099, 7.793], [1.573, 6.072, 14.72], [5.626, 4.54, 5.562], [3.855, 8.33, 7.876], [4.02, 8.399, 6.246], [4.667, 7.1, 5.51], [5.421, 1.825, 5.823], [1.115, 1.322, 8.002], [5.522, 9.357, 10.059], [2.792, 3.655, 7.837], [5.012, 0.698, 8.173], [2.661, 8.774, 8.898], [3.067, 4.83, 5.442], [6.366, 2.218, 12.952], [8.626, 5.834, 9.138], [9.419, 1.453, 17.057], [7.444, 2.367, 18.661], [2.16, 1.578, 24.271], [0.645, 2.036, 19.364], [3.922, 9.149, 20.189], [7.542, 7.633, 18.375], [7.409, 7.975, 23.844], [2.158, 5.389, 22.748], [0.409, 7.976, 23.846], [0.409, 2.725, 23.846], [7.41, 6.502, 22.456], [9.183, -0.189, 20.582], [0.408, 9.227, 22.261], [10.263, 4.45, 18.368], [0.41, 1.254, 22.456], [5.66, 6.83, 24.27], [0.41, 3.977, 22.263], [5.877, 6.331, 18.516], [9.157, 9.269, 24.217], [3.131, 7.602, 17.406], [7.354, -0.134, 18.659], [4.078, 5.278, 18.66], [9.158, 1.578, 24.27], [9.679, 6.032, 16.635], [3.91, 7.975, 23.847], [7.408, 1.253, 22.456], [5.634, 1.253, 18.856], [5.658, 5.389, 22.748], [3.504, 2.327, 19.132], [1.67, 1.575, 16.768], [7.406, 5.019, 18.499], [0.45, 7.242, 18.705], [2.159, 6.829, 24.272], [9.125, 7.836, 20.272], [5.658, 0.14, 22.745], [9.159, 6.828, 24.271], [5.485, 7.928, 19.779], [2.179, -0.089, 20.577], [3.907, 3.975, 22.265], [0.431, 8.841, 20.107], [7.408, 9.226, 22.26], [2.321, 6.438, 18.687], [3.907, 9.225, 22.262], [5.748, 5.199, 20.603], [2.156, 9.27, 24.22], [2.158, 0.14, 22.746], [0.409, 6.503, 22.457], [9.159, 0.14, 22.745], [5.659, 1.579, 24.27], [5.658, 4.021, 24.222], [5.634, -0.132, 20.634], [9.055, 2.606, 20.527], [7.409, 2.725, 23.846], [3.909, 1.253, 22.457], [1.819, 5.187, 17.112], [3.908, 6.502, 22.46], [7.407, 3.976, 22.263], [2.156, 4.02, 24.223], [7.393, 3.774, 20.149], [9.159, 5.389, 22.747], [7.403, 8.958, 20.059], [9.155, 5.178, 20.551], [4.251, 4.109, 15.121], [2.144, 0.898, 18.652], [4.038, 3.944, 20.165], [9.158, 4.018, 24.219], [2.083, 4.832, 20.448], [9.1, 1.168, 19.034], [5.659, 9.271, 24.219], [0.227, 3.761, 20.205], [9.109, 6.36, 18.71], [3.909, 2.724, 23.847], [5.628, 6.447, 16.612], [5.698, 9.32, 16.311], [0.488, 10.037, 18.52], [2.845, 2.491, 14.669], [6.834, 8.107, 11.103], [3.946, -0.233, 18.517], [1.072, 8.67, 15.507], [2.394, 4.75, 12.546], [8.47, 9.441, 11.035], [3.602, 6.088, 15.665], [0.145, 0.894, 14.827], [5.276, 4.97, 12.15], [2.368, 7.828, 20.237], [2.332, 3.109, 11.13], [8.946, 2.209, 13.586], [6.828, 3.51, 15.98], [5.492, 1.499, 16.956], [5.17, 10.393, 13.189]]}, "notes_on_the_results": {"known_limit": "Where our DFT code holds a lanthanide's 4f shell in the core, it uses pslibrary's PAW files with an added f projector. That projector was set by agreement with VASP, so a repeat in VASP isn't wholly independent. "}, "run_times": ["melt and quench of 2 cells with the learned potential PET-MAD, 64 runs (162 atoms): 3,016 to 5,166 s each on 4 vCPUs (AMD EPYC, Intel Xeon).", "r²SCAN relaxation in our DFT code, 126 runs (162 atoms): 286 to 3,027 s each on 16 vCPUs (AMD EPYC, Intel Xeon).", "HSE06 single point in our DFT code, 4 runs (162 atoms): 567 to 840 s each on 16 vCPUs (AMD EPYC)."]}